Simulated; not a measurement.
{"formula": "K2SrNb6F18", "space_group": "R-3", "property": "spin–orbit splittings at the band edges", "method": {"name": "r²SCAN with spin–orbit coupling", "program": "dft", "known_error": "In our tests on 11 semiconductors with no atom heavier than tellurium, r²SCAN's split-off energies were typically 5% under the measured ones (in Carrier and Wei, arXiv:cond-mat/0403409), while its gaps are usually too narrow, and its spin splittings have had only one test against measurement (Sakano et al., arXiv:1205.3005)."}, "notes": ["The bands, and so the gap, were made self-consistent with spin–orbit coupling, with no atom moved.", "The crystal has an inversion, which with time reversal keeps every level twofold, so no band's spins are split.", "Coordinates of k are in the reciprocal axes of the conventional cell.", "The remaining notes are on the crystal's structure and ground state.", "The gap of a halide in r²SCAN is typically 25 to 35% too narrow, by our tests."], "structure": {"cell": {"a": 7.886, "c": 22.657}, "sites": [["K", "6c", 0, 0, 0.2781], ["Sr", "3a", 0, 0, 0], ["Nb", "18f", 0.0397, 0.2186, 0.5494], ["F", "18f", 0.0414, 0.2313, 0.392], ["F", "18f", 0.0459, 0.2711, 0.9383], ["F", "18f", 0.062, 0.2397, 0.1684]], "relaxed_in": "r²SCAN", "starting_structure": "a guess, made by putting other elements into another crystal's structure, and relaxing or resizing it with learned potentials"}, "values": {"r²SCAN_gap_without_the_coupling_eV": 1.64, "r²SCAN_gap_with_the_coupling_eV": 1.63, "valence_top_at": "near k = (0.17, 0.17, 1.5)", "conduction_bottom_at": "near k = (0.33, 0.33, 0.5)", "valence_spin_splitting_meV": 0, "valence_spin_splitting_coefficient_α_eV_Å": 0, "conduction_spin_splitting_meV": 0, "conduction_spin_splitting_coefficient_α_eV_Å": 0}, "ground_state": {"method": "r²SCAN", "program": "dft", "energy_above_hull_meV_per_atom": 0, "magnetic_order": "none"}, "notes_on_the_results": {"notes": ["Without the coupling, the conduction edge at the zone-boundary point k = (0.5, 0, 0.5) has three levels within 61 meV. With it, the second pair of levels there lies 34 meV higher than the first, and the third 104 meV higher. The closest fit to one threefold level has a split-off energy of 75 meV, with the reverse of the coupling's sign in p orbitals. That doesn't count as a value, since without the coupling another level lies only 98 meV beyond them, and may be among those pairs.", "Without the coupling, the valence edge isn't a threefold level that lies clear of the other bands, so it gets no split-off energy."]}, "run_times": {"this_property": ["r²SCAN+SOC single point with band energies (27 atoms, 25 k-points, with a search for the band edges over many further k-points): 43 s on 16 vCPUs (Intel Xeon)."]}}